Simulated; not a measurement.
{"formula": "CaIr6Ga12", "space_group": "R-3m", "property": "Bader charges", "method": {"name": "r²SCAN, with Bader's analysis of the density", "program": "our DFT code", "known_error": "In our tests on over 100 crystals, our DFT code's and VASP's mean charges of an element differed by 0.01 e in the median, and by about 0.3 e at most, in perchlorates, where our DFT code's match a calculation with all the electrons."}, "notes": ["Sites are numbered by element in the order of the structure's list, and are given only where an element's atoms differ by 0.05 e or more.", "A Bader charge is not an oxidation state: in a salt it's usually smaller, and in an alloy it also counts how the atoms share the space.", "Our own script averages the atoms' charges, and gives any maximum of the density on a bond between two like atoms of a non-metal or metalloid to those atoms.", "Electrons between the atoms, as in an electride, count as an atom's unless the density has a maximum there.", "The values leave out spin–orbit coupling."], "values": {"mean_charges_e": {"Ca": 1.47, "Ir": -1.22, "Ga": 0.49}, "charges_of_unlike_sites_e": {"Ga1": 0.59, "Ga2": 0.38}, "mean_basin_volumes_Å3": {"Ca": 16.3, "Ir": 22.2, "Ga": 14.3}}, "structure": {"cell": {"a": 11.442, "c": 8.5}, "sites": [["Ca", "3a", 0, 0, 0], ["Ir", "18h", 0.1372, 0.8628, 0.5894], ["Ga", "18g", 0.3832, 0, 0.5], ["Ga", "18h", 0.0937, 0.9063, 0.3121]], "relaxed_in": "r²SCAN", "starting_structure": "a calculated one from the Alexandria database"}, "ground_state": {"method": "r²SCAN", "program": "our DFT code", "energy_above_hull_meV_per_atom": 85, "magnetic_order": "none"}, "run_times": {"this_property": ["Our DFT code, r²SCAN single point with Bader charges (19 atoms, 7×7×7 k-mesh): 24 s on 16 vCPUs (Intel Xeon)."]}}